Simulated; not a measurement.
{"material": "amorphous Ge₃₆As₃₀Te₃₄", "nominal_atomic_percent": {"As": 30.0, "Ge": 36.0, "Te": 34.0}, "how_its_cells_were_made": "A learned potential (a NEP) cooled 6 melts of about 100 atoms (starting temperature 1200 K) at 0.7 K/ps, under 0.3 GPa, and another, PET-MAD, annealed them. VASP, in r²SCAN+rVV10 without spin, then relaxed each glass's atoms and volume at 0 K. The melts were cooled under a load, which was chosen to bring six trial glasses near their measured densities. So fast a quench leaves more disorder than a real glass has, and the composition may really crystallise or unmix.", "cells": 6, "density": {"method": "The volume that VASP's r²SCAN+rVV10 gave after the learned potential's quench.", "known_error": "It was about 4% under the measured density in 32 chalcogenide glasses and films.", "g_per_cm3": 5.29}, "thermal_conductivity": {"method": "Calculated by the harmonic theory of Allen and Feldman, in r²SCAN+rVV10 without spin, by our plane-wave PAW DFT code. That relaxed each cell's atoms again at its volume, to 0.003 eV/Å, and found its force constants by perturbation theory, at 300 eV and Γ. They were interpolated to 4×4×4 wavevectors, with the long-ranged forces of the Born charges. Those forces are left out in cells 2, 3, 4, 5 and 6, where the filled and empty levels at that k-point, which may be a defect's, lie within 0.5 eV, and the levels there are smeared by 0.05 eV. A mode's diffusivity sums its couplings to the others by the heat flux, and we gave that sum's delta function a Gaussian's standard deviation of 0.38 to 0.41 meV, which is four spacings of the lower half of the modes. The modes have Bose–Einstein statistics, and the structure is frozen at every temperature. Anharmonicity, the long free paths of sound waves, any electrons' heat and a film's interfaces are left out.", "known_error": "It usually reads low, and it failed its check on changes. For about 35 chalcogenide glasses and films at room temperature, it gave a median of about 0.75 of the measured value, and 0.6 to 1.15 for eight in ten. Most bulk selenides read about 0.7, as did Ge₂Sb₂Te₅, the best-measured film, while one laboratory's films and two Te-rich glasses mostly read high. It followed the changes among bulk Ge–Ga–Se glasses, but among like tellurides it did worse than assuming none. Other temperatures are unchecked, and many such glasses soften or crystallise below 600 K.", "numerical_tests": "In tests on about ten chalcogenide cells, another k-point moved the value at 300 K by up to 4%, and the recommended 500 eV by about 1% at most. Leaving out the Born charges' forces lowered it by 2 to 6%. VASP's force constants, with our own sum, gave 7% more in one cell. Twice the atoms moved GeSe₂'s by −1 ± 3%.", "at_300_k_w_per_m_k": 0.162, "its_standard_error_over_the_cells": 0.004, "by_cell_at_300_k_w_per_m_k": {"1": 0.149, "2": 0.173, "3": 0.156, "4": 0.175, "5": 0.152, "6": 0.165}, "thermal_diffusivity_at_300_k_mm2_per_s": 0.118, "by_temperature_w_per_m_k": {"100 K": 0.148, "150 K": 0.156, "200 K": 0.159, "250 K": 0.161, "300 K": 0.162, "400 K": 0.163, "500 K": 0.163, "600 K": 0.164}}, "minimum_thermal_conductivity": {"method": "Cahill and Pohl's formula, for comparison, with the speeds of sound from Voigt's averages of VASP's r²SCAN+rVV10 elastic constants. For those a learned potential proposed how the ions follow a strain.", "known_error": "It reads high. For about 35 chalcogenides, the value at 300 K was a median 1.3 times the measured one, and 1.1 to 2.1 for eight in ten. Such cells' Young's moduli average about 14% under the measured ones, so the speeds are probably a little low.", "longitudinal_and_transverse_speeds_km_per_s": [2.72, 1.54], "at_300_k_w_per_m_k": 0.34, "at_high_temperature_w_per_m_k": 0.34}, "thermodynamics": {"method": "Our harmonic sums over the same r²SCAN+rVV10 modes of our DFT code, at constant volume.", "known_error": "They weren't checked against measurements. They leave out anharmonicity, expansion, the glass transition and the configurational entropy.", "heat_capacity_j_per_g_k": {"100 K": 0.197, "150 K": 0.231, "200 K": 0.247, "250 K": 0.255, "300 K": 0.26, "400 K": 0.265, "500 K": 0.267, "600 K": 0.268}, "vibrational_entropy_at_300_k_j_per_k_and_mole_of_atoms": 41.9, "zero_point_energy_mev_per_atom": 24.5}, "vibrations": {"method": "Our sums over the same harmonic r²SCAN+rVV10 modes and Allen–Feldman diffusivities of our DFT code, with the cells pooled. A participation ratio is 1 where all atoms share a mode's energy equally.", "known_error": "They weren't checked against measurements. In four cells of various glasses, VASP's wavenumbers agreed within about 5 cm⁻¹ (root mean square). So small a cell describes the lowest band poorly, and overstates a localised mode's participation ratio.", "columns": ["per cent of the modes", "their mean diffusivity in mm²/s", "per cent of the conductivity at 300 K", "their mean participation ratio at Γ", "per cent of the infrared intensity at Γ, by the Born charges of cell 1"], "by_wavenumber_per_cm": {"0 to 20": [1.3, 0.732, 8.3, 0.31, 0.2], "20 to 40": [7.6, 0.326, 22.0, 0.38, 3.0], "40 to 60": [12.0, 0.229, 24.3, 0.42, 4.5], "60 to 80": [12.9, 0.171, 19.3, 0.47, 6.0], "80 to 100": [10.4, 0.122, 11.0, 0.44, 5.4], "100 to 120": [6.5, 0.076, 4.2, 0.32, 4.5], "120 to 140": [5.5, 0.048, 2.2, 0.23, 7.0], "140 to 160": [5.6, 0.036, 1.7, 0.18, 7.2], "160 to 180": [6.5, 0.025, 1.4, 0.14, 14.1], "180 to 200": [6.4, 0.024, 1.3, 0.13, 12.1], "200 to 220": [8.0, 0.025, 1.7, 0.16, 13.5], "220 to 240": [8.2, 0.024, 1.6, 0.16, 10.2], "240 to 260": [6.2, 0.016, 0.8, 0.12, 7.6], "260 to 280": [2.8, 0.006, 0.1, 0.06, 4.6], "280 to 300": [0.1, 0.003, 0.0, 0.03, 0.2]}}, "run_times": ["r²SCAN+rVV10 relaxation, perturbation theory with a field and Allen–Feldman sums in our DFT code (100 atoms): 1,047 s on 16 vCPUs (AMD EPYC).", "r²SCAN+rVV10 relaxation, perturbation theory and Allen–Feldman sums in our DFT code, 5 runs (100 atoms): 786 to 1,013 s each on 16 vCPUs (AMD EPYC)."]}